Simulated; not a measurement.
{"formula": "CuMn2F9", "space_group": "C2/m", "property": "magnetocrystalline anisotropy and orbital moments", "method": {"name": "r²SCAN with spin–orbit coupling, by second variation with a local stand-in for r²SCAN's exchange–correlation kernel in the spins' response", "program": "dft", "known_error": "On 20 ferromagnetic metals in our tests, given their measured structures and orders, it had the measured easy direction for 15 and the anisotropy constant within a factor of two for 10, but another order can reverse its sign."}, "notes": ["These values belong to the calculated collinear order, which may well not be the real one, and another order would have others.", "The finest k-mesh has 1,960 points, with 99 empty bands and a smearing of 0.1 eV.", "In the calculated order, spins are opposed in all of the Cu–Mn pairs at 3.74 Å and in none of the Mn–Mn pairs at 3.79 Å. The real crystal's pattern can be another.", "An element's sites are numbered as they come in the structure.", "The remaining notes are on the crystal's structure and ground state.", "r²SCAN+U can choose the wrong magnetic order, or give one to a crystal that really has none.", "With a U, an order of the d orbitals can distort a crystal far more than it really does."], "caution": "Some of these results are doubtful; see the notes after them.", "values": {"anisotropy_constant_MJ_per_m3": null}, "structure": {"cell": {"a": 9.316, "b": 5.37, "c": 6.61, "beta": 91}, "sites": [["Cu", "2a", 0, 0, 0], ["Mn", "4i", 0.3288, 0, 0.3323], ["F", "2d", 0, 0.5, 0.5], ["F", "4f", 0.25, 0.25, 0.5], ["F", "4i", 0.1515, 0, 0.1876], ["F", "8j", 0.0995, 0.2619, 0.8267]], "relaxed_in": "r²SCAN+U (U = 3 eV on Cu and 1.7 eV on Mn)", "starting_structure": "a calculated one, made by putting other elements into a structure from the Materials Project or the Crystallography Open Database and relaxing it with the learned potential PET-OMat"}, "ground_state": {"method": "r²SCAN+U", "program": "dft", "energy_above_hull_meV_per_atom": 54, "magnetic_order": "ferrimagnetic", "kind_of_order_is_decided_in_this_method": false}, "notes_on_the_results": {"notes": ["None of the figures below is given as a value, since r²SCAN loses the gap that the crystal has in its ground state.", "Spin–orbit coupling is added to the collinear state by second variation. In r²SCAN the spin moments within atomic spheres are Cu −0.79, Mn 2.86, F2 0.03 μB. This calculation leaves out the U, so its moments and gap differ from the ground state's. The net spin moment gives μ₀M = 0.42 T. The magnetic atoms are taken to be those of Cu and Mn.", "The easiest direction comes out as [0.92 0 1]. Spins along [−0.54 0 1] cost 0.282 meV per magnetic atom more, and along b, the hardest, 0.294. The barrier between the first two is K = 0.82 MJ/m³.", "Orbital moments within atomic spheres, in second variation, with the spins along [0.92 0 1] and then along [−0.54 0 1], and positive where parallel to the atom's spin: Cu 0.042 and 0.079; Mn −0.023 and −0.019; F3 0.000 and −0.003 μB.", "The remaining notes are on the crystal's structure and ground state.", "The crystal's relaxation began in space group P-3m1 with 12 atoms in the primitive cell, and didn't keep that symmetry.", "The magnetic order is undecided, since the lowest states are too close to rank with confidence.", "The crystal comes out as a metal with its U, which suits insulators: a U favours moments, and an order of charges or orbitals that would open a gap can be missed."]}, "run_times": {"this_property": ["r²SCAN single point with force-theorem magnetic anisotropy, 2 runs (12 atoms, 245 k-points, spin-polarised): 58 s and 2.6 min (1,960-point k-mesh for the non-self-consistent bands) on 16 vCPUs (AMD EPYC).", "pymatgen, Ewald sums of magnetic dipoles: 1 s on 4 vCPUs (Intel Xeon).", "Together these used 57 vCPU-minutes."]}}